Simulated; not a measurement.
{"material": "Pm-3m ScAl₃(111) on R-3m Sb(0001)", "family": "joints between two conductors", "design": {"substrate": "Sb", "film": "ScAl3", "fit": 1}, "method": "One abrupt interface between two stoichiometric slabs in vacuum, at 0 K, with the film strained to the substrate. Indices are on the axes of each space group's standard setting. Each crystal was relaxed beforehand in r²SCAN+rVV10 in VASP. The learned potential PET-MAD ranked its faces and endings, and with D3 chose the arrangement, and but for magnetic metals and some other magnets set the film's thinning and inner displacements and each slab's far face, which DFT holds as they are. r²SCAN+rVV10 in our DFT code (PAW, 480 eV, dipole correction) relaxed up to 6 Å on each side of the interface, and the same atoms of each slab alone, for up to three pairs of endings. The values are those of the pair with the highest work of separation less the cost of its two cuts, which is the potential's less what the bare slabs gain in DFT.", "check_against_measurements": {"summary": "The works were compared with published values for 30 pairs. The 6 pairs of solid elements, whose values rest on estimated surface energies, were 0.27 J/m² off (root mean square), but the 24 of a metal on a carbide, nitride or boride, mostly measured as liquid drops and then raised by 28% (the median by which the solid metals' calculated surface energies exceed their liquids' measured surface tensions), were 1.3 J/m² too high on average, and their differences hardly beat predicting none (1.15 against 1.26 J/m²). The work functions of 41 faces, nearly all of elements, were 0.31 eV off, and 0.11 eV too low on average. Works between other compounds, and the distance, are unchecked. About a fifth of the library was added after this comparison: most of its magnets, ordered alloys and semimetals, every crystal of over 24 atoms, and those with Pr, Nd or a noble gas.", "properties": {"work of separation": {"bar": "missed, with an error in a change of 1.18 J/m², against a bar of 0.45 and 1.44 for predicting no change", "least_change_taken_as_resolved": "1.45 J/m²"}, "contact potential": {"bar": "missed, with an error in a change of 0.41 eV, against a bar of 0.30 and 0.82 for predicting no change", "least_change_taken_as_resolved": "0.45 eV"}}}, "warnings": ["Nothing tests how far the two crystals would react in time, or whether this interface could be grown. Other faces, endings or oxygen contents can give very different values."], "caution": "Some of these results are doubtful; see the notes after them.", "substrate": {"formula": "Sb", "space_group": "R-3m", "lattice_lengths_A": [4.33, 4.33, 11.337], "face": "(0001)", "cells_in_the_ending": 1, "outer_planes_before_relaxing": "Sb, Sb at 1.5 Å", "bare_work_function_eV": 4.27}, "film": {"formula": "ScAl3", "space_group": "Pm-3m", "lattice_lengths_A": [4.079, 4.079, 4.079], "face": "(111)", "cells_in_the_ending": 1, "outer_planes_before_relaxing": "ScAl₃, ScAl₃ at 2.4 Å", "on_the_relaxed_bare_face": "each element's outermost atom lies at a depth of 0.0 Å for Al and 0.2 Å for Sc", "note": "The lattice lengths are the unstrained crystal's, and the bare levels the strained film's.", "bare_work_function_eV": 4.38}, "fit": "4 cells of ScAl₃(111) on 7 of Sb(0001), with [01-1] along [41-50], in 113.6 Å² and 136 atoms; the film is strained by −0.7% and −0.7% in the plane and +0.6% along its normal", "values": {"work_of_separation_J_per_m2": 0.88, "shortest_distance_across_A": 2.79, "contact_potential_eV": 0.1}, "standard_errors": {}, "definitions": {"work_of_separation_J_per_m2": "The energy to part the interface into two relaxed slabs, with the film still strained.", "shortest_distance_across_A": "The shortest distance between an atom of the substrate and one of the film.", "contact_potential_eV": "The film's work function less the substrate's, on the bare faces that join."}, "search": ["the learned potential PET-MAD, with D3's dispersion, relaxed 32 placings, and has a work of separation of 1.08 J/m² for this one", "Sb ends, before relaxing and in one cell of its face, in Sb, Sb at 1.5 Å", "ScAl₃ ends, before relaxing and in one cell of its face, in ScAl₃, ScAl₃ at 2.4 Å"], "other_endings": [], "bonding": "shortest distance across 2.79 Å (Al–Sb, the film's atom first); contacts within 1.17 times their covalent radii and 0.7 Å of both atoms' shortest: Al–Sb 5.3 per nm² at 2.79–2.85 Å, Sc–Sb 6.2 per nm² at 2.82–3.31 Å", "structure": {"cell_A": [[-2.165, 11.249, 0.0], [-8.659, -7.499, 0.0], [0.0, 0.0, 38.4]], "symbols": "Sb Sb Sb Sb Sb Sb Sb Sb Sb Sb Sb Sb Sb Sb Sb Sb Sb Sb Sb Sb Sb Sb Sb Sb Sb Sb Sb Sb Sb Sb Sb Sb Sb Sb Sb Sb Sb Sb Sb Sb Sb Sb Sb Sb Sb Sb Sb Sb Sb Sb Sb Sb Sb Sb Sb Sb Sc Al Al Al Sc Al Al Al Sc Al Al Al Sc Al Al Al Sc Al Al Al Sc Al Al Al Sc Al Al Al Sc Al Al Al Sc Al Al Al Sc Al Al Al Sc Al Al Al Sc Al Al Al Sc Al Al Al Sc Al Al Al Sc Al Al Al Sc Al Al Al Sc Al Al Al Sc Al Al Al Sc Al Al Al Sc Al Al Al", "substrate_atoms": 56, "positions_from_the_learned_potential_A": [[-6.49, -3.74, 6.76], [-4.33, -2.49, 8.26], [-6.49, -1.25, 10.58], [-4.33, -0.0, 12.07], [-4.33, -2.5, 14.33], [-6.48, -1.24, 15.86], [-6.54, -3.65, 18.0], [-4.33, -2.5, 19.44], [-8.66, 0.01, 6.76], [-6.49, 1.25, 8.26], [-8.65, 2.5, 10.58], [-6.49, 3.75, 12.07], [-6.49, 1.25, 14.33], [-8.66, 2.5, 15.84], [-8.68, 0.07, 17.98], [-6.38, 1.26, 19.58], [-4.33, 0.01, 6.76], [-2.16, 1.25, 8.26], [-4.32, 2.5, 10.58], [-2.16, 3.75, 12.07], [-2.16, 1.25, 14.33], [-4.36, 2.54, 15.86], [-4.22, 0.0, 18.0], [-2.03, 1.28, 19.55], [-6.49, 3.75, 6.76], [-4.33, 5.0, 8.26], [-6.49, 6.25, 10.58], [-4.33, 7.5, 12.07], [-4.33, 5.0, 14.33], [-6.52, 6.25, 15.86], [-6.54, 3.7, 17.98], [-4.38, 4.86, 19.55], [-8.66, -7.49, 6.76], [-8.66, 5.0, 8.26], [-8.65, -5.0, 10.58], [-6.49, -3.75, 12.07], [-8.66, 5.0, 14.33], [-8.68, -5.04, 15.86], [-10.75, 3.73, 17.99], [-8.73, 5.1, 19.58], [-2.16, 3.75, 6.76], [-8.66, -2.49, 8.26], [-2.16, 6.25, 10.58], [-8.66, -0.0, 12.07], [-8.66, -2.5, 14.33], [-2.12, 6.25, 15.86], [-2.17, 3.75, 17.95], [-8.75, -2.39, 19.56], [-4.33, 7.5, 6.76], [-2.16, 8.75, 8.26], [-2.16, -1.25, 10.58], [-2.16, 11.25, 12.07], [-2.16, 8.75, 14.33], [-2.16, -1.27, 15.86], [-4.39, 7.41, 18.0], [-2.22, 8.63, 19.58], [-3.27, 9.35, 31.54], [-7.07, 2.79, 31.64], [-9.75, 3.71, 31.64], [-9.21, 0.94, 31.64], [-9.76, -0.64, 29.16], [-10.29, 2.17, 29.23], [-7.6, 1.24, 29.23], [-3.81, 7.78, 29.23], [-8.68, 2.48, 26.84], [-2.72, -2.21, 26.84], [-2.18, 8.1, 26.84], [-0.56, -0.33, 26.84], [-3.27, 9.34, 24.5], [-7.05, 2.79, 24.46], [-9.77, 3.74, 24.47], [-9.22, 0.91, 24.47], [-9.76, -0.64, 22.04], [-10.26, 2.21, 22.12], [-7.65, 1.25, 22.12], [-3.85, 7.75, 22.08], [-6.52, -0.02, 31.54], [-1.66, 0.92, 31.64], [-4.34, 1.84, 31.64], [-3.8, -0.94, 31.64], [-4.35, -2.52, 29.16], [-4.88, 0.29, 29.23], [-2.19, -0.64, 29.23], [-7.06, -1.6, 29.23], [-3.26, 0.6, 26.84], [-8.14, -0.33, 26.84], [-5.43, -1.27, 26.84], [-5.97, 1.54, 26.84], [-6.5, -0.02, 24.49], [-1.64, 0.91, 24.43], [-4.36, 1.87, 24.47], [-3.79, -0.93, 24.52], [-4.35, -2.52, 22.28], [-4.83, 0.28, 22.07], [-2.2, -0.67, 22.04], [-7.02, -1.59, 22.04], [-2.19, 3.73, 31.54], [-5.99, -2.83, 31.64], [-8.67, -1.91, 31.64], [-8.13, -4.69, 31.64], [-8.68, -6.27, 29.16], [-9.21, -3.45, 29.23], [-6.52, -4.39, 29.23], [-2.73, 2.15, 29.23], [-7.59, -3.15, 26.84], [-3.81, 3.42, 26.84], [-1.1, 2.48, 26.84], [-1.64, 5.29, 26.84], [-2.18, 3.73, 24.5], [-6.0, -2.83, 24.52], [-8.67, -1.89, 24.43], [-8.14, -4.72, 24.47], [-8.68, -6.27, 22.03], [-9.18, -3.48, 22.11], [-6.53, -4.33, 22.08], [-2.77, 2.15, 22.12], [-7.6, 5.6, 31.54], [-2.74, 6.54, 31.64], [-5.42, 7.46, 31.64], [-4.89, 4.69, 31.64], [-5.43, 3.1, 29.16], [-5.96, 5.92, 29.23], [-3.27, 4.99, 29.23], [-8.14, 4.03, 29.23], [-4.35, 6.23, 26.84], [-7.05, -5.96, 26.84], [-6.51, 4.35, 26.84], [-4.89, -4.08, 26.84], [-7.6, 5.62, 24.49], [-2.71, 6.55, 24.47], [-5.42, 7.46, 24.52], [-4.89, 4.67, 24.43], [-5.43, 3.11, 22.03], [-5.98, 5.95, 22.04], [-3.26, 5.03, 22.12], [-8.13, 3.98, 22.11]], "relaxed_positions_A": [[-6.49, -3.74, 6.76], [-4.33, -2.49, 8.26], [-6.49, -1.25, 10.58], [-4.33, 0.0, 12.07], [-4.33, -2.5, 14.33], [-6.49, -1.25, 15.88], [-6.52, -3.65, 18.0], [-4.33, -2.51, 19.47], [-8.66, 0.01, 6.76], [-6.49, 1.25, 8.26], [-8.65, 2.5, 10.58], [-6.49, 3.75, 12.07], [-6.49, 1.25, 14.33], [-8.66, 2.49, 15.88], [-8.78, 0.08, 18.04], [-6.43, 1.15, 19.62], [-4.33, 0.01, 6.76], [-2.16, 1.25, 8.26], [-4.32, 2.5, 10.58], [-2.16, 3.75, 12.07], [-2.16, 1.25, 14.33], [-4.34, 2.52, 15.87], [-4.24, -0.04, 17.99], [-2.09, 1.27, 19.6], [-6.49, 3.75, 6.76], [-4.33, 5.0, 8.26], [-6.49, 6.25, 10.58], [-4.33, 7.5, 12.07], [-4.33, 5.0, 14.33], [-6.5, 6.24, 15.88], [-6.5, 3.62, 18.03], [-4.35, 4.91, 19.58], [-8.66, -7.49, 6.76], [-8.66, 5.0, 8.26], [-8.65, -5.0, 10.58], [-6.49, -3.75, 12.07], [-8.66, 5.0, 14.33], [-8.68, -5.02, 15.87], [-10.7, 3.82, 18.08], [-8.58, 5.1, 19.65], [-2.16, 3.75, 6.76], [-8.66, -2.49, 8.26], [-2.16, 6.25, 10.58], [-8.66, 0.0, 12.07], [-8.66, -2.5, 14.33], [-2.14, 6.24, 15.87], [-2.16, 3.75, 17.97], [-8.72, -2.42, 19.6], [-4.33, 7.5, 6.76], [-2.16, 8.75, 8.26], [-2.16, -1.25, 10.58], [-2.16, 11.25, 12.07], [-2.16, 8.75, 14.33], [-2.16, -1.26, 15.87], [-4.41, 7.43, 17.98], [-2.29, 8.73, 19.64], [-3.26, 9.36, 31.6], [-7.06, 2.8, 31.69], [-9.74, 3.72, 31.69], [-9.2, 0.94, 31.7], [-9.75, -0.64, 29.22], [-10.28, 2.18, 29.28], [-7.59, 1.24, 29.28], [-3.8, 7.78, 29.28], [-8.67, 2.48, 26.9], [-2.71, -2.2, 26.9], [-2.17, 8.11, 26.9], [-0.55, -0.33, 26.9], [-3.25, 9.34, 24.53], [-7.03, 2.8, 24.52], [-9.76, 3.74, 24.52], [-9.21, 0.91, 24.52], [-9.74, -0.64, 22.08], [-10.24, 2.2, 22.2], [-7.64, 1.25, 22.2], [-3.85, 7.73, 22.15], [-6.51, -0.01, 31.6], [-1.65, 0.92, 31.69], [-4.33, 1.84, 31.69], [-3.79, -0.93, 31.7], [-4.34, -2.51, 29.22], [-4.87, 0.3, 29.28], [-2.18, -0.63, 29.28], [-7.05, -1.59, 29.28], [-3.25, 0.61, 26.9], [-8.12, -0.33, 26.9], [-5.42, -1.26, 26.9], [-5.96, 1.55, 26.9], [-6.49, -0.01, 24.53], [-1.64, 0.91, 24.47], [-4.35, 1.87, 24.52], [-3.78, -0.93, 24.55], [-4.34, -2.52, 22.29], [-4.8, 0.27, 22.16], [-2.18, -0.71, 22.06], [-6.99, -1.56, 22.06], [-2.18, 3.73, 31.6], [-5.98, -2.83, 31.69], [-8.66, -1.9, 31.69], [-8.12, -4.68, 31.7], [-8.67, -6.26, 29.22], [-9.2, -3.45, 29.28], [-6.51, -4.38, 29.28], [-2.72, 2.16, 29.28], [-7.58, -3.14, 26.9], [-3.8, 3.42, 26.9], [-1.09, 2.48, 26.9], [-1.63, 5.3, 26.9], [-2.17, 3.73, 24.52], [-5.98, -2.83, 24.55], [-8.65, -1.89, 24.47], [-8.13, -4.72, 24.52], [-8.67, -6.28, 22.08], [-9.16, -3.5, 22.16], [-6.53, -4.32, 22.15], [-2.77, 2.16, 22.17], [-7.59, 5.61, 31.6], [-2.73, 6.55, 31.69], [-5.41, 7.47, 31.69], [-4.88, 4.69, 31.7], [-5.42, 3.11, 29.22], [-5.95, 5.92, 29.28], [-3.26, 4.99, 29.28], [-8.13, 4.03, 29.28], [-4.34, 6.23, 26.9], [-7.04, -5.95, 26.9], [-6.5, 4.36, 26.9], [-4.88, -4.08, 26.9], [-7.6, 5.61, 24.53], [-2.7, 6.55, 24.52], [-5.41, 7.46, 24.55], [-4.89, 4.69, 24.47], [-5.43, 3.11, 22.08], [-6.0, 5.95, 22.08], [-3.26, 5.04, 22.17], [-8.12, 3.97, 22.2]], "largest_force_eV_per_A": 0.035}, "notes_on_the_results": {"warnings": ["Sb has few states at its Fermi level, which its faces, strain or doping can therefore move, and it's calculated without spin–orbit coupling."]}, "run_times": ["structure search with the learned potential PET-MAD and D3 (136 atoms): 156 s on 16 vCPUs (AMD EPYC).", "r²SCAN+rVV10 relaxation of a slab in our DFT code, 3 runs (56 to 136 atoms): 39 to 212 s each on 16 vCPUs (AMD EPYC, Intel Xeon).", "r²SCAN+rVV10 single point of a slab in our DFT code (136 atoms): 247 s on 60 vCPUs (AMD EPYC).", "r²SCAN+rVV10 single point of a slab in our DFT code, 2 runs (56 to 80 atoms): 127 to 165 s each on 16 vCPUs (AMD EPYC, Intel Xeon)."]}